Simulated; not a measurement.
{"formula": "Co2FeGa0.25Si0.75", "space_group": "Fm-3m", "property": "random alloy", "of": {"alloy": "Co2FeGa1-xSix", "x": 0.75}, "method": {"name": "r²SCAN on a special quasirandom cell of 64 atoms, at 0 K and without the entropy of mixing", "program": "The DFT code, and icet 4.0 for the arrangement", "known_error": "We have no test on such alloys, and in our tests on eight alloys of two metals, the mixing energy missed the measured or fitted one by 17 meV per atom on average, and by 48 in Cu–Au."}, "notes": ["In our tests on metals, r²SCAN made strong magnets' moments 14% too large on average, and gave moments to many that have no magnetic order, which can also shift a mixing energy.", "The cell holds only 4 Ga atoms, so it is a rough stand-in for a random alloy.", "The distances are means over each shared site's 8 nearest atoms.", "r²SCAN puts the magnetic metals Cr, Fe and Co too low in energy beside many of their compounds, so one that has been made can seem unstable, most of all where that element is among its competing phases. In our tests, the formation energies of CoSb, Co₂P, Zr₂Co, HfCo₂, FeGe, FeSi and Cr₃Si lay about 0.1 to 0.2 eV per atom above measured ones, but those of Pt's alloys with Cr or Fe (CrPt₃, FePt, FePt₃ and Fe₃Pt) lay about as far below."], "caution": "Some of these results are doubtful; see the notes after them.", "structure": {"cell": {"a": 5.616}, "sites": [["Co", "8c", 0.25, 0.25, 0.25], ["Fe", "4a", 0, 0, 0], [{"Ga": 0.25, "Si": 0.75}, "4b", 0.5, 0.5, 0.5]], "relaxed_in": "r²SCAN", "starting_structure": "one between the relaxed Co2FeGa and Co2FeSi, both begun in the structure of Co2FeGa, which is a measured one from the Crystallography Open Database"}, "values": {"mixing_energy_meV_per_atom": -13.4, "interaction_parameter_eV_per_shared_site": -0.285, "formation_energy_eV_per_atom": -0.389, "net_spin_moment_μB_per_atom": 1.44, "mean_sizes_of_spin_moments_in_atomic_spheres_μB": {"Co": 1.48, "Fe": 3.05}, "density_g_per_cm3": 7.96, "volume_Å3_per_atom": 11.07, "volume_above_vegards_law_percent": -0.1, "mean_nearest_neighbour_distances_Å": {"Co–Ga": 2.47, "Co–Si": 2.42}}, "ground_state": {"method": "r²SCAN", "program": "dft", "energy_above_hull_meV_per_atom": 0}, "notes_on_the_results": {"notes": ["Among measured and predicted phases the hull is of Co2FeSi (Fm-3m) and Fe2Co4GaSi (R-3m), and lies 10 meV per atom below the end members in this structure, from which the mixing energy is taken. The alloy lies below that hull.", "The mixing energy takes the end members on their usual meshes, and would be −12.9 meV per atom with them on the cell's own k-points. In our tests on small cells of metals, the k-points left errors of up to 4 meV per atom in the mixing energy.", "The cell's spins were started in the ferromagnetic order that was found for Co2FeSi, but any on Ga as they lie in Co2FeGa. No other start was tried, so a lower state may exist, and a real alloy's spins may be disordered. The mixing energy is taken from each end member's own lowest state, which for Co2FeGa is ferromagnetic.", "The structure is the supercell's average, in Co2FeGa's symmetry, and the atoms lie up to 0.05 Å from its sites. A learned potential took the relaxation's first steps, and DFT finished it.", "The formation energy is relative to ferromagnetic fcc Co (lower in r²SCAN than its usual form), ferromagnetic bcc Fe, diamond Si and α-Ga.", "Another structure of this formula, one from the Materials Project in space group R-3m, is level with the crystal, and has nearly the same volume."]}, "run_times": {"this_property": ["r²SCAN single point, 10 runs: from 4 s (4 atoms, 1,024 k-points, light settings) to 37 s (16 atoms, 490 k-points, spin-polarised) on 4 vCPUs, summing to 2.6 min.", "r²SCAN relaxation, 6 runs (spin-polarised): from 8 s (4 atoms, 9×9×9 k-mesh, 4 steps) to 40 s (16 atoms, 210 k-points, 7 steps) on 4 vCPUs, summing to 2.1 min.", "r²SCAN single point, 3 runs (spin-polarised, light settings): from 11 s (4 atoms, 1,024 k-points) to 2.4 min (8 atoms, 512 k-points) on 4 vCPUs, summing to 3.3 min.", "r²SCAN single point with band energies, 2 runs (4 atoms, 17×17×17 k-mesh, spin-polarised): 12 s (bands at 5 k-points) and 13 s (bands at 145 k-points) on 4 vCPUs.", "The learned potential PET-OMat, first guess at the structure, which DFT may not use (4 atoms): 8 s on 4 vCPUs (AMD EPYC).", "r²SCAN single point, 11 runs: from 4 s (4 atoms, 6×6×6 k-mesh, spin-polarised) to 15 s (8 atoms, 512 k-points, spin-polarised, light settings) on 4 vCPUs (AMD EPYC), summing to 1.8 min.", "r²SCAN single point, 5 runs (spin-polarised): from 9 s (16 atoms, 256 k-points, light settings) to 6.7 min (64 atoms, 5×5×5 k-mesh) on 16 vCPUs (AMD EPYC), summing to 7.5 min.", "r²SCAN relaxation (4 atoms, 1,024 k-points, spin-polarised, 5 steps): 11 s on 4 vCPUs (AMD EPYC).", "r²SCAN relaxation, 6 runs (spin-polarised): from 9 s (4 atoms, 17×17×17 k-mesh, 4 steps) to 6.4 min (64 atoms, 4×4×4 k-mesh, 4 steps) on 16 vCPUs (AMD EPYC), summing to 7.3 min.", "r²SCAN single point with band energies, 3 runs (4 atoms, 17×17×17 k-mesh, spin-polarised): from 13 s (bands at 12 k-points) to 15 s (bands at 177 k-points) on 4 vCPUs (AMD EPYC), summing to 41 s.", "The learned potential PET-OMat, relaxations of the shaken end members, with the choice of their supercell (64 atoms): 21 s on 4 vCPUs (AMD EPYC).", "icet and the learned potential PET-OMat, search for a special quasirandom structure, and its relaxation to start DFT from (64 atoms): 18 s on 4 vCPUs (AMD EPYC).", "Together these used 4.7 vCPU-hours.", "Its runs, timed or not, include those on its pure end members."]}}